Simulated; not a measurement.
{"formula": "K3TiOF5", "space_group": "Cm", "property": "refractive index and optical absorption", "method": {"name": "r²SCAN by independent particles, moved to HSE06's gap, without excitons, local fields, phonons or spin–orbit coupling", "program": "dft", "known_error": "In our tests on 54 crystals with direct gaps over 1.2 eV, it missed the refractive index measured below the gap by 3% on average, while Abbe numbers were about a quarter too high, and absorption near the edge was often only half the measured."}, "notes": ["The onsets share the error of HSE06's gap. In our tests on 35 oxides of early transition metals to which it gave over 4 eV, HSE06's gap was always wider than the measured one, mostly an edge of absorption, by 1.0 eV on average.", "The remaining notes are on the crystal's structure and ground state.", "In a wide-gap oxide of Ti, V, Nb, Ta, Mo or W, the gap in r²SCAN is typically 0 to 15% below the measured edge of absorption, by our tests."], "caution": "Some of these results are doubtful; see the notes after them.", "values": {"refractive_index_at_long_wavelengths": 1.5, "electronic_permittivity": 2.26, "refractive_index_at_589_nm": 1.52, "refractive_index_at_589_nm_by_polarisation": {"along b": 1.47, "at 21° from c": 1.47, "at 55° from a": 1.6}, "birefringence_at_long_wavelengths": 0.122, "birefringence_at_589_nm": 0.132, "abbe_number": 56, "onset_of_direct_absorption_at_1_per_μm_eV": 6.29, "onset_above_band_gap_eV": 0.02, "onset_of_direct_absorption_at_10_per_μm_eV": 7.09, "direct_absorption_at_589_nm_per_μm": 0, "efficiency_of_an_ideal_solar_cell_0.5_μm_thick_by_direct_absorption_percent": 0.0}, "structure": {"cell": {"a": 10.462, "b": 6.015, "c": 6.291, "beta": 123.41}, "sites": [["K", "2a", 0, 0, 0], ["K", "2a", 0.2411, 0, 0.7342], ["K", "2a", 0.4848, 0, 0.4758], ["Ti", "2a", 0.7565, 0, 0.2616], ["O", "2a", 0.9383, 0, 0.5236], ["F", "2a", 0.5309, 0, 0.9335], ["F", "4b", 0.1765, 0.2759, 0.3803], ["F", "4b", 0.2889, 0.2732, 0.0779]], "relaxed_in": "r²SCAN", "starting_structure": "a calculated one from the Alexandria database"}, "ground_state": {"method": "r²SCAN", "program": "dft", "energy_above_hull_meV_per_atom": 22, "magnetic_order": "none"}, "notes_on_the_results": {"notes": ["Every transition is moved up by 1.53 eV, which makes the least direct gap 6.27 eV, as in HSE06. That is also its band gap, to within 0.02 eV.", "The transition across r²SCAN's least direct gap, at Γ, is weak: its Kane energy 2|p|²/m is 0.02 eV, as a mean over polarisations. That is summed over the 2 transitions within about 0.03 eV of the lowest. The first transition at that point whose mean Kane energy is 1 eV or more lies 0.88 eV higher.", "Some polarisation reaches 1 per μm at 6.27 eV, but from 6.45 to 7.04 eV none does, and only at 7.15 eV do they all. The first polarisation lies at 25° from c and the last at 21° from c, 4° apart. In between, the strongest absorption falls back to 0.00 per μm, at 6.84 eV.", "Up to 13 eV, the mean ε₂, smoothed by 0.1 eV, has 7 peaks, of which the lowest in energy and the most prominent are 5.1 at 7.2 eV, 1.7 at 8.3 eV, 2.7 at 9.8 eV and 2.5 at 11.2 eV.", "A weaker band lies below the main absorption, and the onset at 1 per μm may be either's."]}, "run_times": {"this_property": ["HSE06 single point with band energies (10 atoms, 3×3×3 k-mesh, bands at 9 k-points): 14 s on 16 vCPUs (Intel Xeon).", "r²SCAN single point with independent-particle optics (10 atoms, 120 k-points, 60-point k-mesh for the optics, 80 bands, k·p interpolation between the k-points): 53 s on 4 vCPUs (Intel Xeon).", "r²SCAN single point with independent-particle optics (10 atoms, 120 k-points, 1 k-point for the optics, 27 empty bands): 31 s on 4 vCPUs (Intel Xeon).", "Together these used 9.3 vCPU-minutes."]}}